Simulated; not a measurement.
{"formula": "Sr2Ca6RhAg", "space_group": "Fm-3m", "property": "orbital make-up of the electronic states", "method": {"name": "r²SCAN, with Löwdin's projections of the states", "program": "our DFT code", "known_error": "In our tests on 61 crystals, our DFT code and VASP agreed within 0.05 eV on a centre and 1 point on a share nine times in ten, but another choice of orbitals often changes a share by 10 to 60% of itself, and typically moves a centre by 0.1 eV, or by 0.3 for an early metal's d and 0.7 for a metal's p."}, "notes": ["Our DFT code projects the states on free atoms' orbitals, made orthogonal by Löwdin's method, and our own script averages over energy, so counts and shares are approximate.", "A shell's centre is the mean energy of the middle 80% of its filled states, over all its element's atoms, and its marks are the means around their 10% and 90% points. Its count includes its share of the bonds, so a formally empty shell has one too.", "Energies are from the Fermi level, and states are counted down to −12 eV. A shell may have gaps between its marks, so its centre is a mean and needn't be a level. Weight in a distant band can pull a mark far out, and the centre too.", "Densities of states are of both spins, and are converged to about 5%, except beside narrow peaks and in dips. Those at the Fermi level are averaged over about 0.1 eV, so beside a steep edge they take in its tail.", "The rest of the states lies in shells that aren't named, such as most elements' outer s, or in no orbital, as between the atoms. Most metals' empty p shells aren't projected on, so their neighbours' counts and shares take in part of that weight.", "The empty d shells of Sr and Ca are projected on for the shares, and not for the counts.", "The d shells of Sr and Ca are wide enough to take in part of the neighbours' states, so their weight at the Fermi level can be too high."], "caution": "The crystal's structure or ground state is in some doubt; see the notes after the results.", "values": {"filled_shells": {"Rh 4d": {"electrons_per_atom": 9.2, "centre_eV": -2.05, "lower_mark_eV": -2.2, "upper_mark_eV": -1.8}, "Ag 4d": {"electrons_per_atom": 9.9, "centre_eV": -5.25, "lower_mark_eV": -5.3, "upper_mark_eV": -5.2}}, "states_at_the_fermi_level_per_eV_per_atom": 0.53, "mean_states_per_eV_per_atom_in_ranges_from_the_fermi_level": {"−1.5 to 0 eV": 0.6, "−0.3 to 0 eV": 0.61, "0 to 0.3 eV": 0.64, "0 to 1.5 eV": 1.0}, "shares_at_the_fermi_level_percent": {"Ca 3d": 37, "Sr 4d": 23, "Rh 4d": 2, "the rest": 38}, "states_at_the_fermi_level_per_eV_per_atom_of_its_element": {"Sr 4d": 0.6, "Ca 3d": 0.33, "Rh 4d": 0.1, "Ag 4d": 0.017}}, "structure": {"cell": {"a": 11.595}, "sites": [["Sr", "8c", 0.25, 0.25, 0.25], ["Ca", "24e", 0.2396, 0, 0], ["Rh", "4a", 0, 0, 0], ["Ag", "4b", 0.5, 0.5, 0.5]], "relaxed_in": "r²SCAN", "starting_structure": "a calculated one from the Alexandria database"}, "ground_state": {"method": "r²SCAN", "program": "our DFT code", "energy_above_hull_meV_per_atom": 24, "magnetic_order": "ferromagnetic", "kind_of_order_is_decided_in_this_method": false}, "notes_on_the_results": {"notes": ["Within 1.5 eV of the Fermi level the density of states, per eV and atom and averaged over about 0.1 eV, is highest (1.68) at the upper end of that range. Within 1.5 eV of the Fermi level it is lowest (0.46) at −0.95 eV.", "The remaining notes are on the crystal's structure and ground state.", "The magnetic order is undecided, since no order with opposed spins was tried. DFT often gives a metal weak moments that the real one lacks, so this one's may not be real."]}, "run_times": {"this_property": ["Our DFT code, r²SCAN single point with density of states, 4 runs (10 atoms, 6×6×6 k-mesh, 10×10×10 k-mesh for the density of states, spin-polarised): 32 to 47 s each on 16 vCPUs (AMD EPYC), summing to 2.7 min.", "Of these, the runs added for the analysis of the shells (methods run: r²SCAN) used 20 vCPU-minutes.", "Of these, the runs added for the analysis of the Fermi level (methods run: r²SCAN) used 23 vCPU-minutes.", "A calculation may also rest on runs that weren't added for it."]}}